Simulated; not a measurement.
{"formula": "GaAl3Sb4", "space_group": "P-43m", "property": "barrier to an ion's migration", "of": {"ion": "Al", "charge": 3, "mechanism": "vacancy", "path": "the easiest"}, "method": {"name": "HSE06 in a supercell, on paths from nudged elastic bands in the learned potential PET-MAD", "program": "The DFT code, with UPET 0.3.1 and ASE 3.30 for the paths", "known_error": "In our tests on 21 barriers of charged defects in insulators, nearly all of them vacancies, HSE06 missed the measured one by 0.16 eV on average and was too low in 17, where r²SCAN missed by 0.13 eV; none of those had a charge of over 2, for which supercells err more."}, "notes": ["The barrier is the least energy, above the lowest form of one isolated vacancy, at which the hops that were found join into an endless path. The energy to make the vacancy, its binding to other defects, and zero-point motion are left out.", "The potential's own values and the size corrections come from structures that the learned potential PET-MAD relaxed and DFT didn't. The potential was trained on r²SCAN, and has no notion of charge.", "Each energy has its own size correction, for the strain between the defect and its periodic copies, which the potential finds in a cell of 256 atoms. By a sum over point charges, the charge's interaction with its copies makes the barrier too high by about 1.1 eV divided by the static permittivity, which wasn't calculated.", "HSE06 samples the supercell's whole zone with a mesh of 4 k-points.", "Fixed settings of the search for hops, unless a run says otherwise: BFGS relaxes the defect's forms to 0.015 eV/Å or for 150 steps, whichever comes first. A band starts with 5 to 9 images between its ends, and has springs of 1 eV/Å² and the improved tangent. FIRE moves it to 0.3 eV/Å or for 25 steps, and then, with its top image climbing and looser limits for the others, to 0.04 eV/Å or for 80 steps. A band that passes a resting place is split there. A top image that hasn't settled is then moved on its own, by BFGS. A hop is given up if its ends relax to other places, if over 0.12 eV/Å is left on its top image, or if an atom jumps over 2.2 Å between images. In a larger cell BFGS relaxes each form and saddle to 0.01 eV/Å or for 110 steps, with a saddle kept from moving along its band. Any band still running 120 minutes into the search is stopped, and so is any relaxation at 180 minutes.", "Fixed settings of DFT's correction of a hop: it takes up to 10 quasi-Newton steps, which start from the potential's force constants and move no atom over 0.2 Å. They end once the next is predicted to change the energy by under 0.02 eV, or 0.06 after the last that is allowed, and that change is added. A saddle whose first forces reach 0.15 eV/Å (rms) is also tested by a step off it, if any step is left. HSE06 takes its own such steps after the semilocal functional's, from that one's geometry and force constants wherever it has settled the cell.", "The values leave out spin–orbit coupling.", "The remaining notes are on the crystal's structure and ground state.", "Without spin–orbit coupling, a narrow gap in r²SCAN+rVV10 of a compound of Sb, Te, Hg or Tl can be too wide as well as too narrow.", "With spin–orbit coupling a gap in r²SCAN+rVV10 is usually too narrow, so it needn't be nearer the real one than the gap without."], "caution": "Some of these results are doubtful; see the notes after them.", "values": {"barrier_eV": 1.76, "path_crosses_the_crystal": "in all three directions", "hops_calculated_in_DFT": [{"between": "two Al sites", "length_Å": 4.35, "direction": "along ⟨110⟩", "saddle_above_the_lowest_form_eV": 1.76}], "neighbours_of_the_moving_ion": {"at_the_limiting_saddle": "3 Sb at 2.55 to 2.75 Å, 2 more Sb at 3.33 to 3.37 Å, 1 Al at 3.52 Å and 1 Ga at 3.53 Å", "nearest_other_atom_there": "Sb at 4.00 Å", "nearest_Sb_there_had_they_not_moved": "2.24 to 2.85 Å", "nearest_Sb_when_it_is_on_its_lattice_site": "4 at 2.66 Å"}, "size_correction_in_the_barrier_eV": 0.04, "by_the_learned_potential_alone": {"barrier_eV": 1.39, "energies_along_the_limiting_hop_without_size_correction_eV": [0.0, 0.18, 0.7, 1.17, 1.31, 1.26, 1.31, 1.36, 0.99, 0.26, 0.0], "limiting_hop_bows_by_Å": 0.9}}, "structure": {"cell": {"a": 6.146}, "sites": [["Ga", "1a", 0, 0, 0], ["Al", "3c", 0, 0.5, 0.5], ["Sb", "4e", 0.2494, 0.2494, 0.2494]], "relaxed_in": "r²SCAN+rVV10", "starting_structure": "an ordered model of a disordered alloy, made by putting other elements into a structure from the Materials Project or the Crystallography Open Database and relaxing it with the learned potential PET-OMat"}, "ground_state": {"method": "r²SCAN+rVV10", "program": "dft", "energy_above_hull_meV_per_atom": 2, "magnetic_order": "none"}, "notes_on_the_results": {"notes": ["The supercell has 64 atoms and repeats every 12.3 Å, with the crystal's lattice held. The vacancy is made by removing Al³⁺, against a uniform background charge, so no polaron goes with it. A real vacancy may take a lower charge than that. The lattice is r²SCAN+rVV10's, and HSE06's own could give another barrier. Nothing is added to HSE06 for the dispersion forces that the ground state's method has. The potential has no notion of charge, so its own energies may be those of another charge.", "In the potential, and before any correction for the cell's size, the limiting hop has a resting place on the way, 0.10 eV below the saddle.", "For comparison, r²SCAN+rVV10 by the DFT code puts the limiting saddle 1.71 eV above the same form of the vacancy, with the same correction for the cell's size, where HSE06 has 1.76.", "On the vacancy as r²SCAN+rVV10 had relaxed it, HSE06 found forces of 0.03 eV/Å (rms), so small that the gain from relaxing was only estimated. On the saddle as r²SCAN+rVV10 had relaxed it, HSE06 found forces of 0.07 eV/Å (rms), and took 1 step, which moved atoms by up to 0.10 Å.", "In the supercell the potential has 1.36 eV for the saddle that limits its own easiest path, and on the same structures, with no atom moved, a second potential, PET-OMat, has 1.25 eV.", "The search follows a limited number of forms and hops, and can miss a lower path. Of 3 candidate hops, 1 was followed to a saddle."]}, "run_times": {"this_property": ["HSE06 single point (8 atoms, 32 k-points): 7 s on 16 vCPUs (AMD EPYC).", "HSE06 single point, 3 runs (63 atoms, 4 k-points, charged cell): 51 to 60 s each on 32 vCPUs (AMD EPYC), summing to 2.8 min.", "r²SCAN+rVV10 single point (8 atoms, 32 k-points): 6 s on 4 vCPUs (AMD EPYC).", "r²SCAN+rVV10 single point, 6 runs (63 atoms, 4 k-points, charged cell): 13 to 20 s each on 16 vCPUs (AMD EPYC), summing to 1.7 min.", "The learned potential PET-MAD, relaxations and nudged elastic bands for a vacancy's hops (63 atoms, at least 1 path, minima and saddles relaxed again with 255 atoms): 2.1 min on 16 vCPUs (AMD EPYC).", "The learned potential PET-MAD, finite-difference Hessian to precondition DFT's steps, 2 runs (63 atoms): 38 to 40 s each on 4 vCPUs (Intel Xeon).", "Together these used 2.6 vCPU-hours."]}}